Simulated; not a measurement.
{"formula": "DyFeO3", "space_group": "Pnma", "property": "relaxed structure and ground state", "method": {"name": "revPBE", "program": "our DFT code", "in_general": "The crystal is relaxed with density functional theory in our DFT code, a plane-wave PAW code, using revPBE, a GGA functional, with spin. DFT starts from a learned potential's guess (PET-MAD or PET-OMat) where that lies near the starting structure, and from the starting structure too where the guess goes far. A few collinear magnetic orders are tried wherever a moment survives, and the relaxation keeps the starting symmetry unless such an order lowers it. All this is at 0 K, for perfectly ordered crystals, without zero-point energy, spin–orbit coupling, a Hubbard U or long-range dispersion forces.", "caveats": ["Holding 4f in the core can leave false steps in formation energy against La and Lu, which keep it in the valence. We haven't measured them in revPBE. A frozen 4f shell overstates the lanthanides' contraction. In our r²SCAN tests against measured cells, insulators' volumes were typically 2% too large with Pr or Nd and 1 to 2% too small with Dy to Tm, against 0.5% too large with Y, La or Lu.", "Our PAW files hold the 4f electrons of Dy in the core, as those of a trivalent ion, so its 4f moments and levels are left out unless a method treats that shell by name."]}, "notes": ["Dy is calculated as trivalent, with its 4f electrons held in the core, so their moment and levels are left out. Its PAW file is pslibrary's, regenerated by Quantum ESPRESSO 7.5's atomic code with an added f projector that was set by agreement with VASP.", "Holding 4f in the core can leave false steps in formation energy against La and Lu, which keep it in the valence. We haven't measured them in revPBE. A frozen 4f shell overstates the lanthanides' contraction. In our r²SCAN tests against measured cells, insulators' volumes were typically 2% too large with Pr or Nd and 1 to 2% too small with Dy to Tm, against 0.5% too large with Y, La or Lu."], "values": {"volume_Å3_per_atom": 11.67, "density_g_per_cm3": 7.58, "formation_energy_eV_per_atom": -2.281, "band_gap_eV": 0.71, "least_direct_gap_eV": 0.71, "magnetic_order_without_4f_moments": "antiferromagnetic", "net_spin_moment_without_4f_moments_μB_per_formula_unit": 0.0, "largest_atomic_spin_moment_without_4f_moments_μB": 3.59}, "structure": {"cell": {"a": 5.684, "b": 7.714, "c": 5.322}, "sites": [["Dy", "4c", 0.072, 0.25, 0.4791], ["Fe", "4a", 0, 0, 0], ["O", "4c", 0.4588, 0.25, 0.6151], ["O", "8d", 0.1939, 0.5591, 0.6942]], "relaxed_in": "revPBE", "starting_structure": "a measured one from the Crystallography Open Database", "before_relaxation": {"space_group": "Pnma", "cell": {"a": 5.596, "b": 7.629, "c": 5.301}, "sites": [["Dy", "4c", 0.0666, 0.25, 0.4828], ["Fe", "4a", 0, 0, 0], ["O", "4c", 0.4626, 0.25, 0.6081], ["O", "8d", 0.1967, 0.5557, 0.6925]]}}, "measured": ["Measured at 293 K: a = 5.596 Å, b = 7.629 Å and c = 5.301 Å (Streltsov and Ishizawa, Acta Crystallographica B, 1999; COD 2003125). The relaxed volume is 3.1% larger. In the measured cell, the relaxed fractional coordinates put every atom within 0.05 Å of its measured place."], "notes_on_the_results": {"notes": ["Relaxed DyFeO₃: space group Pnma, 20 atoms in the primitive cell, 11.67 Å³ per atom, 7.58 g/cm³", "Neighbours: Dy has 8 O at 2.25 to 2.73 Å [1 more O at 3.23 Å]. Fe has 6 O (2 at 2.02, 2 at 2.04 and 2 at 2.07 Å) [FeO₆ octahedron]. O1 has 2 Fe at 2.04 Å (142° apart) and 2 Dy at 2.25 and 2.31 Å. O2 has 2 Fe at 2.02 and 2.07 Å (144° apart) and 3 Dy (1 at 2.30, 1 at 2.50 and 1 at 2.73 Å). The shortest Dy–Fe distance is 3.11 Å, Dy–Dy 3.74 Å and Fe–Fe 3.86 Å.", "Formation energy: −2.281 eV per atom, from hcp Dy (space group P6_3/mmc), ferromagnetic bcc Fe (space group Im-3m) and O₂ molecules.", "Magnetism: antiferromagnetic, with no net moment. Spins are opposed in all of the Fe–Fe pairs at 3.86 Å and in all at 3.89 Å. The spins form alternating (110) layers, 2.3 Å apart. The pairs that O bridges at over 140° are Fe–O–Fe at 3.86 Å (142°) and 3.89 Å (144°), all opposed. The moments within atomic spheres, whose radii are about 0.4 of each atom's shortest bond and so grow with it, are Fe ±3.59 μB. Dy's 4f moment is left out, since its 4f electrons are held in the core.", "This is the lowest state found from 30 collinear starts. On one structure close to the final one, rougher runs with fewer k-points give the states these energies in meV per Fe, by the share of Fe–Fe pairs that are opposed: this order (all at 3.86 Å and all at 3.89 Å), −273; none at 3.86 Å and all at 3.89 Å, −184; half at 3.86 Å and half at 3.89 Å, −126; none at 3.86 Å and half at 3.89 Å, −90; parallel, 0. With each relaxed and with the full k-points, this state lies 230 meV per Fe below parallel spins. The list leaves out further states, from −78 up. In the list, the states at −90 and 0 are metals.", "Band gap (revPBE): 0.71 eV, direct, at the zone-boundary point k = (0, 0.5, 0.5). Here k is in the reciprocal axes of the conventional cell."]}, "run_times": {"this_calculation": ["Our DFT code, revPBE single point, 20 runs (20 atoms): from 12 s (90 k-points, light settings) to 42 s (96 k-points, spin-polarised, light settings) on 4 vCPUs, summing to 7.2 min.", "Our DFT code, revPBE single point, 19 runs (spin-polarised): from 10 s to 47 s (both of those: 40 atoms, 48 k-points, light settings) on 16 vCPUs, summing to 8.4 min.", "Our DFT code, revPBE relaxation, 5 runs (20 atoms, spin-polarised): from 2.3 min (420 k-points, 5 steps) to 3.4 min (180 k-points, 12 steps) on 16 vCPUs (Intel Xeon), summing to 14 min.", "Our DFT code, revPBE single point with band energies, 2 runs (20 atoms, 180 k-points, spin-polarised): 14 s (bands at 39 k-points) and 26 s (bands at 166 k-points) on 16 vCPUs (AMD EPYC).", "Together these used 6.7 vCPU-hours."]}}